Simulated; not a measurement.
{"material": "amorphous Ti₆₀Ca₄₀", "nominal_atomic_percent": {"Ca": 40.0, "Ti": 60.0}, "how_its_cells_were_made": "The learned potential PET-MAD-S 1.6 cooled 6 melts of about 100 atoms (starting temperature 1600 to 1800 K) at 17 to 20 K/ps, with its pressure corrected to DFT's, to 45% of their starting temperature, and then to 300 K in a few ps. VASP, in r²SCAN at one k-point, without spin, then relaxed each glass's atoms and volume at 0 K. So fast a quench leaves more disorder than a real glass has, and the composition may really crystallise or unmix.", "caution": "Some of these results are doubtful; see the notes after them.", "cell": "Number 5 of 6. One cell's values scatter about the glass's.", "atoms_in_the_cell": {"Ca": 40, "Ti": 60}, "structure": {"method": "A learned potential's quench, relaxed in r²SCAN by VASP.", "cubic_cell_side_angstrom": 14.003, "positions_angstrom": {"Ca": [[0.77, 4.76, 4.63], [11.25, 5.32, 2.17], [8.36, 6.35, 11.42], [8.26, 11.19, 13.16], [9.5, 13.76, 10.57], [8.05, 5.48, 7.83], [4.2, 5.38, 6.21], [4.71, 12.53, 1.72], [4.37, 2.04, 0.19], [13.85, 2.54, 1.53], [11.79, 13.52, 7.77], [1.04, 4.31, 8.35], [4.68, 5.34, 9.6], [7.74, 4.4, 0.6], [3.31, 1.88, 10.54], [5.76, 13.32, 11.34], [8.9, 1.8, 6.48], [13.6, 0.56, 10.95], [7.7, 5.11, 4.24], [1.58, 0.22, 7.7], [4.4, 5.41, 13.04], [10.89, 3.04, 12.88], [5.19, 1.84, 7.16], [1.62, 13.82, 13.89], [2.57, 1.02, 3.97], [6.37, 1.69, 3.54], [7.88, 0.89, 13.9], [10.32, 1.46, 2.86], [11.46, 13.4, 13.77], [7.28, 2.69, 10.53], [11.31, 5.27, 5.8], [8.1, 12.62, 2.62], [11.99, 6.57, 9.17], [11.27, 3.05, 9.17], [1.13, 6.15, 1.11], [0.72, 4.06, 12.11], [12.93, 1.75, 5.32], [4.06, 4.7, 2.75], [9.13, 8.14, 0.59], [12.07, 6.59, 12.8]], "Ti": [[2.15, 7.77, 4.01], [7.4, 13.04, 7.97], [4.87, 10.65, 9.8], [13.23, 13.07, 2.75], [6.05, 8.45, 8.58], [6.11, 6.95, 1.5], [2.71, 8.21, 12.99], [11.77, 9.91, 12.97], [0.28, 12.61, 5.16], [12.17, 8.91, 1.61], [11.97, 11.46, 10.67], [9.96, 9.65, 10.8], [1.47, 9.98, 5.5], [2.85, 12.32, 10.67], [3.19, 8.0, 8.47], [0.47, 11.61, 9.58], [9.49, 8.27, 6.06], [11.49, 12.78, 4.6], [13.01, 10.38, 3.95], [7.79, 10.5, 6.76], [5.89, 8.2, 13.34], [13.42, 9.01, 11.02], [4.27, 8.18, 10.91], [1.62, 7.04, 10.6], [9.3, 10.28, 4.07], [12.65, 8.33, 6.22], [3.28, 12.13, 5.56], [11.06, 11.37, 2.2], [10.99, 10.52, 6.02], [9.75, 11.31, 8.42], [11.68, 9.54, 8.61], [6.13, 12.8, 5.67], [6.57, 8.02, 6.08], [13.44, 10.92, 7.08], [3.77, 10.07, 3.65], [2.61, 10.74, 8.11], [5.09, 10.51, 6.83], [13.46, 11.16, 0.83], [0.44, 8.93, 8.7], [2.09, 9.74, 10.9], [1.11, 9.28, 2.2], [1.23, 7.37, 6.67], [4.52, 10.39, 12.56], [11.01, 8.17, 3.99], [4.56, 12.81, 8.11], [6.45, 10.24, 4.46], [6.89, 9.1, 11.11], [8.89, 8.64, 8.77], [0.17, 8.93, 13.63], [3.71, 8.38, 5.92], [7.59, 10.95, 9.67], [13.49, 7.55, 3.57], [9.02, 12.68, 5.74], [7.95, 8.04, 3.55], [0.36, 11.33, 12.21], [2.27, 10.75, 0.27], [6.24, 9.62, 1.82], [5.26, 7.8, 3.68], [3.79, 8.58, 1.29], [1.7, 11.78, 3.24]]}}, "density": {"method": "The volume that VASP's r²SCAN gave after the learned potential's quench.", "known_error": "Against 31 measured amorphous metals it was 3% high on average, and its root-mean-square error in a change was 9%.", "g_per_cm3": 2.71}, "resistivity": {"method": "Calculated by the Kubo–Greenwood formula, in r²SCAN without spin, by our plane-wave PAW DFT code, at 500 eV on a shifted 3×3×3 mesh. The formula's delta function is broadened to a half-width of 0.1 eV at 1/e of its height. The conductivity is averaged over the axes. The structure is VASP's relaxed one, with no thermal motion, so the temperature enters only by the Fermi function. Spin–orbit coupling, localisation beyond the cell, and a real sample's impurities, voids and surfaces are left out.", "known_error": "It narrowly missed our bar on 93 measured amorphous metals with under 40% of Mn, Fe and Co. It was about 10% low on average, and the root-mean-square error of the logarithm was 26% (32% among films), against 53% for one constant. By a split made afterwards, the 71 that are based on transition metals give 21% against 28%, with 83% of clearly different pairs in the right order, where our bar is 85%. All ten that measure over 300 µΩ cm came out at 0.4 to 0.7 of that. Only one of the 93 held nitrogen, and none was a boride or phosphide of an early transition metal.", "cautions": ["Some of these results are doubtful; see the notes after them."], "at_300_k_microohm_cm": 190.0, "at_other_broadenings_microohm_cm": {"0.05 eV": 198.0, "0.2 eV": 186.0, "0.4 eV": 189.0}, "notes_on_the_results": {"cautions": ["In this cell, the program found no broadening at which the conductivity is level at 300 K.", "Among the checked alloys that were calculated at 100 to 200 µΩ cm, one constant did as well as this method (22%), so a small difference from another such alloy may not be real."]}}, "density_of_states": {"method": "Our sums over the same levels, in r²SCAN without spin, by our plane-wave PAW DFT code, each broadened by exp(−x²/s²) with s = 0.15 eV, and counting both spins.", "known_error": "It wasn't checked against measurements. A measured Sommerfeld coefficient is larger than the bare one, by the electrons' coupling to vibrations and spins.", "at_the_fermi_level_per_ev_and_atom": 1.2}, "notes_on_the_results": {"caution": ["Some or all of this alloy's cells have partly unmixed, into domains about as wide as a cell. So the values can depend on the cell's size, and needn't be a uniform glass's."]}, "run_times": ["r²SCAN ground state and Kubo–Greenwood sums in our DFT code (100 atoms): 522 s on 16 vCPUs (AMD EPYC)."]}